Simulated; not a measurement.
{"material": "amorphous SiO₂/largely crystalline HfO₂ with an oxide layer of 75% Na and 25% Tb", "family": "dipole layers between amorphous silica and largely crystalline hafnia", "design": {"dopant": "Na", "codopant": "Tb", "share": 25}, "added_cations_1e14_per_cm2": {"Na": 5.44, "Tb": 1.81}, "method": "Learned potentials made this structure. NEP89 quenched the two films, and PET-MAD relaxed them, and then, with every mass set to 25 u, melted the middle of the stack at 5000 K, held it at 3200 K for 4.5 ps, cooled it to 1400 K in 9 ps and then to 100 K, and relaxed it. r²SCAN in our DFT code at 500 eV (PAW, Γ point, dipole correction) then relaxed it for up to 12 steps, towards 0.12 eV/Å. Atoms tagged 0 stayed where the potentials put them, and those tagged 2 moved as one body. The undoped stacks' and crystalline oxides' values were calculated beforehand in our DFT code, with the same PAW files. A threshold shift is the vacuum step of a blank, which is the same stack with a layer of HfO₂, less this stack's. The learned potential is poor for open 4f shells, so it melted Y in place of Tb, and only the DFT relaxation tells the two apart. There Tb is trivalent, with its 4f electrons held in the core, so their levels are left out of the gap.", "check_against_measurements": "This method missed its check: for six elements, differences between mean shifts were 0.32 V off, where 0.25 was allowed and predicting no change gives 0.44. That supports a large change's direction, and not its size. The other quantities are unchecked. No measured shift was compared for Na. No measured shift was compared for Tb.", "limits": "There is no silicon channel, gate metal or fixed charge, and the layer was put at the interface by hand. The potentials have no explicit long-range electrostatics. PET-MAD's energies favour large dipoles more than r²SCAN's do, so it probably exaggerates differences between layers. The slab's free faces can set its gap. The melt's height is fixed by an assumed volume for each oxide, which the added thickness mostly repeats.", "note": "This is one small glass. Its step scatters from glass to glass by 0.6 to 1.2 V, depending on the layer, so only the mean of many is a prediction. A state's shares are as our DFT code divides it among the atoms, and another division would give other shares.", "caution": "Some of these results are doubtful; see the notes after them.", "zero_of_the_shifts": "The blank only adds HfO₂ to HfO₂, which should shift nothing, yet its vacuum step lies 0.26 ± 0.05 V from that of the stack with no layer, for an unknown cause. So the zero of these shifts is unsure by about that much, and those from the blank were mostly more negative than the measured ones.", "threshold_shift_of_all_cells_V": {"mean": -1.317, "standard_error": 0.083, "cells": 126, "mean_from_the_stack_with_no_layer": -1.059}, "r2SCAN": {"vacuum_step_hafnia_less_silica_eV": 0.586, "slab_gap_eV": 3.367, "highest_filled_state_shares": {"Si": 0.01, "O": 0.93, "Hf": 0.04, "Tb": 0.0, "Na": 0.01}, "lowest_empty_state_shares": {"Si": 0.25, "O": 0.68, "Hf": 0.01, "Tb": 0.0, "Na": 0.05}, "threshold_shift_V": -2.113, "largest_force_left_eV_per_angstrom": 0.502, "dopants": {"Na": {"effective_coordination_number": 4.73, "oxygen_bond_angstrom": 2.379, "share_of_its_oxygens_on_Si": 0.63, "share_of_its_oxygens_on_Hf": 0.41}, "Tb": {"effective_coordination_number": 5.19, "oxygen_bond_angstrom": 2.302, "share_of_its_oxygens_on_Si": 0.58, "share_of_its_oxygens_on_Hf": 0.5}}, "Si_O_Si_bridges": 44, "oxygens_on_one_Si": 8, "O_O_bonds": 0}, "structure_from_the_learned_potentials": {"cell_angstrom": [10.5, 10.5, 29.0], "elements": "Si Si O O Si O Si O Si Si O O O O O O Si O O Si O O Si O O O O O Si O O O O Si O O Si Si O O Si O Si Si O O Si Si O O O O O O Si O O O O O O O Si O O Si O Si Si O O Si O O O Hf Hf O Hf Hf O Hf Hf O O O O O O Hf O O O O O O O O O Hf Hf O O O Hf Hf O O O Hf O O O O Hf O Hf O O Hf Hf O Hf Hf Hf Hf O O O O O Hf O Hf O O O O O Hf O O O Hf Tb Na O Na Na Na O Tb O O O Na O Na", "tags": "10101111000111100010000110110000000110011110001110101001110001100001000111221222111212212211122122212112111212222121112212112121112222112121112211111111111111", "positions_angstrom": [[9.985, 5.021, 11.121], [3.743, 7.962, 6.483], [0.661, 5.536, 12.154], [6.683, 7.696, 8.378], [0.504, 6.268, 13.632], [1.299, 7.866, 9.795], [6.474, 9.644, 12.432], [2.743, 5.656, 9.595], [7.82, 4.75, 7.536], [2.595, 2.684, 7.812], [5.491, 1.182, 6.649], [6.122, 0.398, 13.449], [7.746, 6.69, 13.013], [9.99, 5.465, 14.601], [6.073, 10.072, 10.888], [7.615, 5.301, 9.054], [2.109, 6.927, 8.792], [10.08, 1.79, 8.649], [6.148, 6.671, 10.821], [6.416, 6.373, 9.262], [4.412, 10.348, 8.611], [3.906, 3.559, 8.132], [4.159, 0.345, 7.075], [5.632, 8.315, 12.83], [5.364, 5.729, 13.313], [9.396, 4.462, 7.372], [5.996, 2.682, 12.158], [4.212, 1.414, 10.827], [6.806, 7.455, 6.766], [1.114, 6.364, 7.66], [6.284, 1.548, 9.146], [2.072, 2.208, 9.249], [2.573, 7.153, 5.631], [4.028, 4.717, 9.252], [5.128, 5.672, 8.6], [0.191, 3.938, 10.092], [10.162, 7.825, 9.836], [6.64, 1.864, 7.58], [7.368, 5.939, 6.51], [3.364, 3.093, 12.873], [9.974, 1.441, 12.676], [1.972, 5.956, 14.234], [9.614, 9.01, 12.595], [9.496, 8.738, 6.838], [3.752, 9.564, 6.183], [1.523, 3.654, 7.139], [6.867, 1.875, 13.306], [0.532, 2.377, 9.836], [4.433, 4.069, 10.67], [0.493, 5.216, 5.443], [10.385, 7.818, 13.444], [6.892, 3.44, 7.303], [0.095, 2.482, 13.693], [9.544, 8.254, 8.399], [1.056, 6.641, 6.068], [9.674, 6.347, 10.216], [9.802, 8.863, 10.997], [0.148, 1.572, 11.176], [3.296, 7.754, 8.047], [2.926, 1.389, 6.922], [8.011, 1.134, 7.183], [8.019, 9.29, 12.729], [4.417, 2.79, 11.712], [10.473, 7.84, 5.886], [5.292, 7.533, 6.15], [9.605, 1.288, 7.155], [10.063, 10.273, 6.773], [5.206, 0.533, 9.892], [0.107, 3.94, 6.435], [7.954, 8.522, 6.296], [10.096, 2.412, 6.046], [6.25, 6.774, 12.486], [3.373, 2.354, 19.294], [8.345, 7.674, 17.79], [1.986, 4.048, 21.74], [8.706, 0.546, 23.122], [7.201, 2.279, 18.325], [4.704, 7.552, 21.547], [3.459, 0.549, 23.131], [6.12, 2.298, 22.021], [5.845, 7.68, 17.827], [1.92, 9.272, 18.324], [1.88, 2.224, 17.895], [9.956, 4.051, 21.536], [0.616, 2.269, 19.818], [9.955, 0.55, 21.54], [4.755, 2.302, 23.498], [8.612, 9.293, 19.735], [4.705, 0.552, 21.544], [0.872, 5.799, 22.022], [0.625, 5.814, 19.879], [0.65, 0.501, 17.886], [0.589, 7.558, 17.858], [9.954, 7.55, 21.537], [1.985, 7.551, 21.742], [5.859, 2.266, 19.881], [10.003, 2.301, 23.496], [7.563, 9.3, 23.546], [7.562, 5.794, 23.551], [7.175, 9.315, 18.326], [6.12, 9.299, 22.024], [10.275, 10.395, 13.118], [5.914, 3.919, 17.873], [2.312, 2.299, 23.557], [9.713, 7.53, 19.394], [9.774, 0.57, 19.414], [3.318, 5.86, 19.795], [2.313, 9.299, 23.556], [0.63, 9.292, 19.883], [3.457, 7.549, 23.133], [7.234, 0.548, 21.73], [4.705, 4.056, 21.546], [1.985, 0.549, 21.743], [3.136, 0.336, 17.75], [0.872, 2.298, 22.025], [8.325, 0.536, 17.886], [7.187, 5.736, 17.962], [5.867, 5.81, 19.733], [10.004, 9.295, 23.496], [8.709, 7.545, 23.123], [9.802, 4.018, 19.369], [7.562, 2.296, 23.545], [4.466, 0.565, 19.369], [4.524, 7.549, 19.389], [0.871, 9.298, 22.025], [1.965, 5.847, 18.299], [7.235, 4.049, 21.731], [3.359, 9.301, 19.741], [7.098, 5.713, 15.977], [5.835, 0.561, 17.845], [7.232, 7.547, 21.738], [3.457, 4.048, 23.132], [10.004, 5.796, 23.493], [8.708, 4.046, 23.121], [8.648, 5.789, 19.475], [0.77, 4.07, 17.918], [4.754, 5.8, 23.508], [8.404, 3.911, 17.839], [2.312, 5.799, 23.552], [4.495, 4.134, 19.325], [3.087, 7.584, 17.858], [8.6, 2.28, 19.756], [4.756, 9.301, 23.502], [6.118, 5.796, 22.029], [7.954, 4.84, 14.087], [4.323, 0.969, 15.949], [3.349, 4.528, 17.664], [7.639, 3.039, 10.552], [5.163, 4.187, 15.719], [9.58, 7.276, 15.988], [2.448, 2.462, 15.999], [1.746, 3.596, 14.35], [6.886, 2.783, 14.61], [8.77, 4.376, 11.901], [8.321, 1.624, 12.573], [3.295, 5.662, 12.304], [5.876, 9.323, 19.879], [5.499, 7.208, 15.343]]}, "structure_after_r2SCAN": {"cell_angstrom": [10.5, 10.5, 29.0], "elements": "Si Si O O Si O Si O Si Si O O O O O O Si O O Si O O Si O O O O O Si O O O O Si O O Si Si O O Si O Si Si O O Si Si O O O O O O Si O O O O O O O Si O O Si O Si Si O O Si O O O Hf Hf O Hf Hf O Hf Hf O O O O O O Hf O O O O O O O O O Hf Hf O O O Hf Hf O O O Hf O O O O Hf O Hf O O Hf Hf O Hf Hf Hf Hf O O O O O Hf O Hf O O O O O Hf O O O Hf Tb Na O Na Na Na O Tb O O O Na O Na", "tags": "10101111000111100010000110110000000110011110001110101001110001100001000111221222111212212211122122212112111212222121112212112121112222112121112211111111111111", "positions_angstrom": [[10.028, 5.048, 11.029], [3.743, 7.962, 6.483], [0.698, 5.582, 12.08], [6.683, 7.696, 8.378], [0.576, 6.471, 13.489], [1.308, 7.859, 9.805], [6.464, 9.486, 12.337], [2.749, 5.654, 9.605], [7.82, 4.75, 7.536], [2.595, 2.684, 7.812], [5.491, 1.182, 6.649], [6.014, 0.229, 13.32], [7.72, 6.353, 12.909], [10.085, 5.648, 14.448], [6.068, 9.963, 10.804], [7.615, 5.301, 9.054], [2.109, 6.927, 8.792], [10.08, 1.79, 8.649], [6.187, 6.666, 10.79], [6.416, 6.373, 9.262], [4.412, 10.348, 8.611], [3.906, 3.559, 8.132], [4.159, 0.345, 7.075], [5.682, 8.171, 12.798], [5.052, 5.66, 12.983], [9.396, 4.462, 7.372], [5.776, 2.705, 12.432], [4.251, 1.384, 10.844], [6.806, 7.455, 6.766], [1.114, 6.364, 7.66], [6.284, 1.548, 9.146], [2.072, 2.208, 9.249], [2.573, 7.153, 5.631], [4.028, 4.717, 9.252], [5.128, 5.672, 8.6], [0.29, 4.063, 9.939], [10.169, 7.891, 9.831], [6.64, 1.864, 7.58], [7.368, 5.939, 6.51], [3.09, 3.234, 12.597], [9.794, 1.646, 12.637], [2.035, 6.263, 14.114], [9.642, 9.2, 12.434], [9.496, 8.738, 6.838], [3.752, 9.564, 6.183], [1.523, 3.654, 7.139], [6.744, 1.697, 13.307], [0.523, 2.46, 9.804], [4.59, 4.0, 10.572], [0.493, 5.216, 5.443], [10.447, 7.984, 13.185], [6.892, 3.44, 7.303], [-0.374, 2.756, 13.738], [9.544, 8.254, 8.399], [1.056, 6.641, 6.068], [9.642, 6.445, 10.263], [9.827, 9.082, 10.842], [0.096, 1.802, 11.211], [3.296, 7.754, 8.047], [2.926, 1.389, 6.922], [8.011, 1.134, 7.183], [8.034, 9.208, 12.654], [4.303, 2.811, 11.679], [10.473, 7.84, 5.886], [5.292, 7.533, 6.15], [9.605, 1.288, 7.155], [10.063, 10.273, 6.773], [5.224, 0.508, 9.884], [0.107, 3.94, 6.435], [7.954, 8.522, 6.296], [10.096, 2.412, 6.046], [6.212, 6.587, 12.47], [3.124, 2.243, 18.225], [8.032, 7.499, 16.832], [1.728, 3.889, 20.634], [8.447, 0.388, 22.016], [6.94, 2.134, 17.033], [4.446, 7.394, 20.441], [3.2, 0.39, 22.026], [5.861, 2.14, 20.916], [5.552, 7.529, 16.835], [1.636, 9.089, 17.293], [1.609, 1.882, 16.931], [9.698, 3.893, 20.43], [0.345, 2.117, 18.715], [9.697, 0.391, 20.434], [4.496, 2.144, 22.392], [8.315, 9.155, 18.679], [4.446, 0.394, 20.438], [0.614, 5.64, 20.916], [0.381, 5.632, 18.694], [0.344, 0.255, 16.827], [0.3, 7.46, 16.77], [9.695, 7.392, 20.431], [1.727, 7.392, 20.636], [5.636, 2.047, 18.743], [9.745, 2.143, 22.39], [7.305, 9.141, 22.44], [7.304, 5.636, 22.445], [6.876, 9.173, 17.275], [5.861, 9.14, 20.918], [10.184, 10.594, 13.033], [5.687, 3.801, 16.903], [2.054, 2.141, 22.451], [9.456, 7.369, 18.323], [9.445, 0.402, 18.318], [3.012, 5.689, 18.615], [2.055, 9.141, 22.45], [0.324, 9.111, 18.821], [3.199, 7.391, 22.028], [6.976, 0.39, 20.624], [4.446, 3.898, 20.44], [1.726, 0.391, 20.638], [2.868, 0.138, 16.782], [0.614, 2.14, 20.919], [8.065, 0.311, 16.752], [6.88, 5.653, 17.059], [5.552, 5.674, 18.722], [9.746, 9.137, 22.39], [8.45, 7.387, 22.017], [9.584, 3.879, 18.192], [7.303, 2.138, 22.439], [4.25, 0.421, 18.317], [4.21, 7.417, 18.353], [0.613, 9.14, 20.919], [1.701, 5.762, 17.08], [6.977, 3.891, 20.626], [3.059, 9.124, 18.731], [6.694, 5.538, 15.148], [5.563, 0.373, 16.74], [6.973, 7.388, 20.632], [3.199, 3.89, 22.027], [9.745, 5.638, 22.387], [8.449, 3.888, 22.015], [8.403, 5.595, 18.482], [0.629, 3.842, 16.685], [4.496, 5.641, 22.402], [8.261, 3.881, 16.598], [2.053, 5.641, 22.447], [4.198, 3.999, 18.232], [2.845, 7.49, 16.753], [8.352, 2.176, 18.476], [4.498, 9.143, 22.396], [5.859, 5.638, 20.923], [8.265, 4.48, 14.067], [4.052, 0.607, 14.944], [3.158, 4.549, 16.345], [7.187, 3.414, 10.637], [4.944, 4.1, 14.714], [8.92, 7.598, 14.933], [2.324, 2.076, 15.117], [1.536, 3.785, 14.272], [6.872, 2.377, 14.73], [8.859, 4.264, 11.729], [8.127, 1.63, 12.439], [3.093, 5.676, 12.057], [5.583, 9.202, 18.805], [4.342, 6.851, 14.906]]}, "notes_on_the_results": {"known_limit": "Where our DFT code holds a lanthanide's 4f shell in the core, it uses pslibrary's PAW files with an added f projector. That projector was set by agreement with VASP, so a repeat in VASP isn't wholly independent. "}, "run_times": ["melt and quench of 2 cells with the learned potential PET-MAD, 64 runs (158 atoms): 2,491 to 6,196 s each on 4 vCPUs (AMD EPYC, Intel Xeon).", "r²SCAN relaxation in our DFT code, 127 runs (158 atoms): 100 to 1,220 s each on 16 vCPUs (AMD EPYC, Intel Xeon).", "HSE06 single point in our DFT code, 4 runs (158 atoms): 748 to 918 s each on 16 vCPUs (Intel Xeon)."]}